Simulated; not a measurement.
{"formula": "Ca3(BH4)3(BO3)", "space_group": "Cmc2_1", "property": "barrier to an ion's migration", "of": {"ion": "Ca", "charge": 2, "mechanism": "vacancy", "path": "the easiest that leads in all three directions"}, "method": {"name": "r²SCAN in a supercell, on paths from nudged elastic bands in the learned potential PET-MAD", "program": "The DFT code, with UPET 0.3.1 and ASE 3.30 for the paths", "known_error": "For doubly charged ions in crystals without moments we have compared only four barriers with measurements, which plain r²SCAN missed by 0.1 to 0.3 eV, three of them too low."}, "notes": ["The barrier is the least energy, above the lowest form of one isolated vacancy, at which the hops that were found join into one network in three directions. The energy to make the vacancy, its binding to other defects, and zero-point motion are left out.", "The supercell has 88 atoms and repeats every 8.0 Å, with the crystal's lattice held. The vacancy is made by removing Ca²⁺, against a uniform background charge, so no polaron goes with it.", "The potential's own figures come from structures that the learned potential PET-MAD relaxed and DFT didn't. The potential was trained on r²SCAN, and has no notion of charge.", "An element's sites are numbered in the order in which the structure lists them.", "The search follows a limited number of forms and hops, and can miss a lower path.", "Fixed settings of the search for hops, unless a run says otherwise: BFGS relaxes the defect's forms to 0.015 eV/Å or for 150 steps, whichever comes first. Each hop is first relaxed halfway along, in up to 5 of the roomiest ways past the atoms in between. Only hops that may bear on a barrier, and a few more, get a band, by one of those ways. Another way gets one only if its middle lies below that band's top, so a lower way can be missed. A band starts with 5 to 9 images between its ends, and has springs of 1 eV/Å² and the improved tangent. FIRE moves it to 0.3 eV/Å or for 25 steps, and then, with its top image climbing and looser limits for the others, to 0.04 eV/Å or for 80 steps. A band that passes a resting place is split there. A top image that hasn't settled is then moved on its own, by BFGS. A hop is given up if its ends relax to other places, if over 0.12 eV/Å is left on its top image, or if an atom jumps over 2.2 Å between images. In a larger cell BFGS relaxes each form and saddle to 0.01 eV/Å or for 110 steps, with a saddle kept from moving along its unstable mode, or along its band if none is found. It counts as lost there if its fastest atom's distance to one of its 4 nearest neighbours changes by over 0.3 Å. Any band still running 120 minutes into the search is stopped, and so is any relaxation at 180 minutes.", "Fixed settings of the denser bands in PET-MAD: up to 12 hops that still have no saddle, and may decide the easiest path or the barrier that was asked for, get such bands from two starts, and keep the lower. Those have 7 to 35 images between their ends, whatever number the run has set, and springs of 5 eV/Å². FIRE moves them whole for up to 250 steps, and only then do their top images climb, by BFGS. They are given up 220 minutes into the search, and in this potential the search's other two limits on time are 180 minutes longer than usual.", "Fixed settings of DFT's correction of a hop: it takes up to 10 quasi-Newton steps, which start from the potential's force constants and move no atom over 0.2 Å. They end once the next is predicted to change the energy by under 0.02 eV, or 0.06 after the last that is allowed, and that change is added. A saddle whose first forces reach 0.15 eV/Å (rms) is also tested by a step off it, if any step is left.", "The remaining notes are on the crystal's structure and ground state.", "The gap in r²SCAN is typically 20 to 30% too narrow, by our tests."], "caution": "Some of these results are doubtful; see the notes after them.", "values": {"barrier_in_all_three_directions_eV": 1.8, "hops_calculated_in_DFT": [{"between": "Ca1 and Ca2", "length_Å": 3.96, "saddle_above_the_lowest_form_eV": 1.13}, {"between": "Ca1 and Ca2", "length_Å": 3.94, "saddle_above_the_lowest_form_eV": 1.43}, {"between": "Ca1 and Ca2", "length_Å": 4.18, "saddle_above_the_lowest_form_eV": 1.8}, {"between": "Ca1 and Ca2", "length_Å": 4.89, "saddle_above_the_lowest_form_eV": 2.06}, {"between": "Ca2 and Ca2", "length_Å": 4.01, "direction": "in the ab plane", "saddle_above_the_lowest_form_eV": 2.1}], "energy_above_the_lowest_form_eV": {"Ca1": 0.0, "Ca2": 0.21}, "neighbours_of_the_moving_ion": {"at_the_limiting_saddle": "1 O at 2.14 Å and 7 H at 2.26 to 2.61 Å", "nearest_other_atom_there": "B at 2.52 Å", "nearest_O_there_had_they_not_moved": "1.34 Å", "nearest_O_when_it_is_on_its_lattice_site": "3 at 2.30 to 2.43 Å"}, "by_the_learned_potential_alone": {"barrier_in_all_three_directions_without_size_correction_eV": 1.85, "energies_along_the_limiting_hop_without_size_correction_eV": [0.0, 0.14, 0.52, 1.3, 1.73, 1.82, 1.85, 1.45, 0.72, 0.4, 0.23], "limiting_hop_bows_by_Å": 0.9}}, "structure": {"cell": {"a": 8.937, "b": 7.999, "c": 11.748}, "sites": [["Ca", "4a", 0, 0.0793, 0], ["Ca", "8b", 0.2318, 0.2217, 0.2684], ["H", "4a", 0, 0.3508, 0.7928], ["H", "4a", 0, 0.4105, 0.3339], ["H", "8b", 0.1088, 0.4879, 0.1932], ["H", "8b", 0.1245, 0.2405, 0.4523], ["H", "8b", 0.1623, 0.3356, 0.979], ["H", "8b", 0.1799, 0.1238, 0.5945], ["H", "8b", 0.2442, 0.3575, 0.5643], ["B", "4a", 0, -0.001, 0.7758], ["B", "4a", 0, 0.4931, 0.754], ["B", "8b", 0.2235, 0.2213, 0.5216], ["O", "4a", 0, 0.1233, 0.1932], ["O", "8b", 0.1329, 0.0485, 0.8241]], "relaxed_in": "r²SCAN", "starting_structure": "a calculated one from the Materials Project"}, "ground_state": {"method": "r²SCAN", "program": "dft", "energy_above_hull_meV_per_atom": 0, "magnetic_order": "none"}, "notes_on_the_results": {"notes": ["As the potential relaxes it in this supercell, without DFT, the vacancy is lowest at Ca1. It is 0.23 eV higher at Ca2.", "The barrier isn't corrected for the strain between the defect and its periodic copies, which is often worth 0.1 eV. The potential's correction, from a cell of 176 atoms (12.0 Å), wasn't applied, since not every form and saddle could be followed into that cell. With the larger cell's energies, the potential's own barrier would go from 1.85 to 1.70 eV. No elastic band was run there, and its forms and saddles were only relaxed again, so one of them may have turned into another. By a sum over point charges, the charge's interaction with its copies makes the barrier too high by about 0.5 eV divided by the static permittivity, which wasn't calculated.", "On the potential's vacancy and saddle, r²SCAN found forces of 0.10 eV/Å (rms). Relaxing them in r²SCAN moved atoms by up to 0.09 Å. That took 1 step for the vacancy and 1 step for the saddle.", "Of 7 candidate hops, the potential has a finished band for 6. With no correction for the cell's size, it has the limiting hop's top at 1.85 eV. The lowest hop that this calculation left to the potential is one from Ca2 to Ca2, of 4.14 Å along a, with its top at 2.18 eV. Those with no finished band include one from Ca2 to Ca2, of 4.79 Å along a, whose roughly relaxed middle lies at 2.70 eV.", "The easiest path, which crosses the crystal in the ac plane, takes 1.43 eV, by a calculation that rests partly on structures which only the potential relaxed.", "In the supercell the potential has 2.05 eV for the saddle that limits its own easiest path, and on the same structures, with no atom moved, a second potential, PET-OMat, has 1.99 eV."]}, "run_times": {"this_property": ["The learned potential PET-MAD, relaxations and nudged elastic bands for a vacancy's hops, then single points of the smaller cell in PET-OMat (87 atoms, at least 6 paths, minima and saddles relaxed again with 175 atoms): 11 min on 16 vCPUs (Intel Xeon).", "The learned potential PET-MAD, finite-difference Hessian to precondition DFT's steps, 7 runs (87 atoms): 90 s to 2.5 min each on 4 vCPUs (AMD EPYC), summing to 16 min.", "r²SCAN single point, 16 runs (87 atoms, 1 k-point, charged cell): 8 to 13 s each on 4 vCPUs, summing to 2.9 min.", "Together these used 4.2 vCPU-hours."]}}